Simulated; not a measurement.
{"material": "amorphous Si₇₃Ca₁₆Al₁₁ oxide", "family": "silicate glasses and oxynitrides", "design": {"base": "Si", "second": "Ca", "second_percent": 16, "third": "Al", "third_percent": 11, "fourth": null, "fourth_percent": 0, "nitrogen": 0}, "nominal_atomic_percent": {"Al": 3.95, "Ca": 5.75, "O": 64.09, "Si": 26.21}, "method": "One cell of this glass, which learned potentials quenched from the melt and DFT then relaxed. One cell's values scatter about the glass's. Springs kept the hot anions from pairing. So fast a quench leaves more disorder than a real glass has, and the composition may really crystallise or unmix. VASP then calculated the cells in r²SCAN+rVV10 at one k-point, without spin. A cell counts as relaxed if no force is over 0.15 eV/Å. A learned potential proposes how the ions follow a strain or a field, and directions in which it slides are pinned. That can leave one cell's modulus a fifth too high. The moduli are Voigt's averages, an upper bound. Neighbours are counted within 1.32 times the cation's usual distance to its three nearest anions, and their means are over the cations. The mean bond length averages each kind of bond's median. The formation energy is from the elements' crystals and molecules, whose runs had their own cutoff and k-meshes, with no correction. The electrons' responses are plain r²SCAN's. The spectrum is of independent electrons on a finer mesh, with the empty bands raised by HSE06's shift. Tauc's line is fitted where α is 30,000 to 200,000 per cm, and no gap is given where it ends well below the cells' lowest transitions. The index is at 633 nm, from ε∞ in a finite field, with that spectrum's dispersion.", "check_against_measurements": {"summary": "Against measurements on dense films and bulk glasses of oxides and oxynitrides, this method's mean error, and its root-mean-square error in a change, were: density 1% low and 5% (45 cases); Young's modulus 18% low and 21% (29 cases); index 1% high and 3% (34 cases); dielectric constant κ 3% low and 37% (76 cases); Tauc gap 13% low and 23% (31 cases, and 1 with no value). Over amorphous materials of all sorts, they were 1% high and 2% for 50 bond lengths, and 1% high and 13% for 53 coordination numbers. No formation energy or thermal conductivity was compared.", "properties": {"density": {"bar": "met", "least_change_taken_as_resolved": "12%"}, "Young's modulus": {"bar": "missed, with an error in a change of 21% (23% among films), against a bar of 11% and 64% for predicting no change", "least_change_taken_as_resolved": "26%"}, "refractive index": {"bar": "missed, with an error in a change of 4.1% among films, against a bar of 3.5% and 19% for predicting no change", "least_change_taken_as_resolved": "7%"}, "dielectric constant κ": {"bar": "missed, with an error in a change of 37% (45% among films), against a bar of 15% and 90% for predicting no change", "least_change_taken_as_resolved": "57%"}, "Tauc gap": {"bar": "missed, with an error in a change of 23%, against a bar of 9% and 39% for predicting no change", "least_change_taken_as_resolved": "26%"}, "mean bond length": {"bar": "missed, with an error in a change of 2.7% among films, against a bar of 2% and 22% for predicting no change", "least_change_taken_as_resolved": "4%"}, "mean coordination number": {"bar": "missed, with an error in a change of 13% (15% among films), against a bar of 10% and 69% for predicting no change", "least_change_taken_as_resolved": "17%"}}}, "atoms_in_the_cell": {"Al": 4, "Ca": 6, "O": 64, "Si": 26}, "density_g_per_cm3": 2.311, "youngs_modulus_gpa": 58.857, "mean_coordination": 4.222, "mean_bond_length_angstrom": 1.796, "formation_energy_ev_per_atom": -3.066, "static_dielectric_constant": 5.279, "refractive_index": 1.499, "tauc_gap_ev": 6.918, "bulk_modulus_gpa": 36.216, "shear_modulus_gpa": 23.942, "electronic_dielectric_constant": 2.218, "hse06_gap_between_levels_at_gamma_ev": 5.482, "failures": [], "structure_from_the_learned_potential": {"cubic_cell_side_angstrom": 11.472, "positions_angstrom": {"Al": [[1.922, 3.21, 5.457], [10.789, 10.78, 5.395], [7.541, 1.665, 8.322], [1.709, 9.419, 6.78]], "Ca": [[3.153, 0.845, 9.844], [8.487, 0.36, 3.384], [10.311, 2.632, 5.875], [5.38, 4.573, 6.849], [3.024, 4.835, 10.462], [6.37, 0.549, 0.589]], "O": [[6.197, 7.848, 2.149], [7.23, 4.423, 5.75], [1.39, 1.651, 8.434], [5.557, 6.337, 11.187], [6.087, 7.762, 9.086], [1.39, 4.227, 9.327], [3.433, 2.51, 5.946], [1.37, 10.598, 7.996], [8.376, 2.367, 6.977], [8.755, 8.61, 1.901], [4.818, 9.003, 4.695], [5.095, 9.705, 7.744], [1.719, 6.86, 3.156], [7.53, 8.598, 4.232], [10.637, 1.968, 11.233], [3.491, 7.101, 9.775], [0.846, 2.258, 4.461], [2.39, 9.383, 10.164], [5.269, 6.41, 4.161], [10.764, 0.298, 9.21], [6.276, 5.221, 1.912], [4.727, 8.846, 11.207], [6.304, 3.821, 11.068], [4.394, 0.716, 7.592], [5.972, 2.195, 5.887], [4.585, 1.167, 1.797], [10.694, 5.56, 11.251], [11.133, 0.535, 6.596], [9.702, 6.148, 2.146], [5.302, 7.242, 6.642], [10.884, 2.01, 2.309], [6.96, 10.451, 2.329], [0.154, 9.221, 5.795], [0.825, 7.286, 9.979], [6.977, 0.074, 7.914], [0.46, 6.615, 5.373], [0.777, 3.553, 6.772], [8.499, 1.612, 9.762], [9.502, 7.718, 5.784], [8.517, 1.228, 1.331], [10.625, 2.85, 8.692], [2.561, 8.494, 1.213], [2.615, 10.118, 5.525], [11.148, 7.892, 0.897], [7.429, 8.738, 6.908], [3.05, 7.145, 5.36], [8.4, 2.256, 4.488], [4.815, 4.817, 9.009], [1.853, 0.927, 2.386], [9.096, 10.309, 5.364], [3.967, 6.367, 1.908], [3.093, 10.98, 0.513], [2.062, 8.061, 7.774], [3.479, 10.485, 3.03], [8.099, 5.741, 0.06], [1.674, 6.113, 0.649], [2.272, 4.733, 4.707], [6.187, 2.705, 8.631], [5.201, 11.365, 9.932], [4.039, 2.756, 10.368], [9.314, 3.733, 1.185], [10.759, 8.173, 3.532], [11.116, 0.012, 3.845], [4.653, 0.202, 5.015]], "Si": [[6.59, 5.23, 0.303], [2.499, 6.991, 1.773], [0.732, 3.207, 8.363], [2.152, 7.988, 9.345], [6.014, 8.392, 7.591], [5.016, 7.53, 10.273], [10.95, 7.856, 5.108], [0.308, 6.735, 11.397], [3.316, 0.276, 2.005], [10.078, 7.729, 2.132], [10.082, 1.692, 9.747], [0.51, 1.269, 3.227], [4.615, 7.491, 5.18], [7.481, 2.862, 5.667], [5.495, 11.19, 8.367], [9.455, 5.256, 0.797], [0.406, 0.371, 8.041], [8.352, 8.872, 5.591], [1.885, 6.257, 4.658], [5.466, 6.468, 2.547], [3.868, 10.335, 4.582], [9.778, 2.179, 1.131], [7.308, 8.937, 2.636], [5.343, 3.477, 9.741], [3.238, 9.434, 0.081], [4.585, 1.396, 6.103]]}}, "structure_relaxed_by_dft": {"cubic_cell_side_angstrom": 11.475, "positions_angstrom": {"Al": [[1.927, 3.213, 5.459], [10.788, 10.792, 5.411], [7.547, 1.666, 8.314], [1.711, 9.427, 6.779]], "Ca": [[3.166, 0.829, 9.835], [8.486, 0.349, 3.384], [10.317, 2.646, 5.881], [5.36, 4.574, 6.834], [3.038, 4.819, 10.492], [6.37, 0.554, 0.598]], "O": [[6.202, 7.84, 2.148], [7.214, 4.425, 5.749], [1.397, 1.665, 8.452], [5.551, 6.324, 11.189], [6.087, 7.759, 9.089], [1.405, 4.253, 9.328], [3.431, 2.509, 5.956], [1.382, 10.612, 7.994], [8.384, 2.377, 6.976], [8.757, 8.623, 1.899], [4.829, 9.011, 4.694], [5.09, 9.707, 7.751], [1.711, 6.847, 3.148], [7.531, 8.6, 4.231], [10.627, 1.991, 11.243], [3.487, 7.09, 9.782], [0.854, 2.262, 4.461], [2.398, 9.38, 10.158], [5.275, 6.408, 4.166], [10.78, 0.311, 9.227], [6.27, 5.202, 1.912], [4.731, 8.839, 11.209], [6.313, 3.817, 11.052], [4.398, 0.714, 7.597], [5.976, 2.194, 5.894], [4.572, 1.184, 1.777], [10.69, 5.556, 11.268], [11.134, 0.549, 6.607], [9.705, 6.159, 2.159], [5.294, 7.246, 6.645], [10.885, 2.005, 2.315], [6.948, 10.455, 2.334], [0.153, 9.235, 5.805], [0.821, 7.291, 9.982], [6.982, 0.075, 7.897], [0.461, 6.63, 5.374], [0.787, 3.546, 6.775], [8.503, 1.61, 9.752], [9.503, 7.719, 5.786], [8.517, 1.222, 1.338], [10.636, 2.86, 8.698], [2.565, 8.492, 1.213], [2.614, 10.12, 5.518], [11.155, 7.894, 0.897], [7.423, 8.744, 6.909], [3.048, 7.165, 5.348], [8.411, 2.248, 4.491], [4.81, 4.811, 9.0], [1.848, 0.919, 2.383], [9.102, 10.31, 5.369], [3.969, 6.363, 1.907], [3.091, 10.975, 0.51], [2.066, 8.066, 7.769], [3.492, 10.492, 3.024], [8.098, 5.74, 0.072], [1.675, 6.112, 0.64], [2.273, 4.739, 4.725], [6.189, 2.696, 8.622], [5.219, 11.37, 9.936], [4.042, 2.747, 10.358], [9.309, 3.738, 1.22], [10.762, 8.199, 3.535], [11.123, 0.014, 3.861], [4.657, 0.203, 5.019]], "Si": [[6.59, 5.221, 0.303], [2.5, 6.984, 1.768], [0.743, 3.223, 8.372], [2.151, 7.981, 9.342], [6.01, 8.391, 7.595], [5.014, 7.52, 10.277], [10.953, 7.873, 5.109], [0.303, 6.734, 11.398], [3.314, 0.275, 1.996], [10.084, 7.744, 2.133], [10.085, 1.704, 9.753], [0.511, 1.266, 3.232], [4.617, 7.496, 5.177], [7.483, 2.865, 5.663], [5.504, 11.191, 8.367], [9.453, 5.26, 0.817], [0.415, 0.383, 8.051], [8.35, 8.872, 5.591], [1.885, 6.266, 4.658], [5.47, 6.458, 2.549], [3.874, 10.338, 4.579], [9.773, 2.186, 1.145], [7.306, 8.937, 2.634], [5.345, 3.47, 9.731], [3.24, 9.428, 0.078], [4.589, 1.396, 6.109]]}}, "run_times": ["melt and quench on the learned potential PET-MAD-S 1.6, 6 runs (98 to 103 atoms): 3,643 to 4,007 s each on 4 vCPUs (AMD EPYC, Intel Xeon).", "r²SCAN+rVV10 relaxation in VASP, 6 runs (98 to 103 atoms): 202 to 1,079 s each on 16 vCPUs (AMD EPYC, Intel Xeon).", "r²SCAN response to a field in VASP, 4 runs (98 to 100 atoms): 882 to 1,726 s each on 16 vCPUs (AMD EPYC, Intel Xeon).", "r²SCAN response to a field in VASP (again, by damped steps, as the Born charges had missed their sum rule), 3 runs (100 atoms): 2,547 to 3,346 s each on 16 vCPUs (AMD EPYC).", "r²SCAN+rVV10 force constants in VASP, 4 runs (98 to 100 atoms): 485 to 1,166 s each on 16 vCPUs (AMD EPYC).", "r²SCAN+rVV10 elastic constants in VASP, 6 runs (98 to 103 atoms): 692 to 1,265 s each on 16 vCPUs (AMD EPYC, Intel Xeon).", "HSE06 levels in VASP, 4 runs (98 to 100 atoms): 129 to 198 s each on 16 vCPUs (AMD EPYC, Intel Xeon).", "r²SCAN optical spectrum in VASP, 4 runs (98 to 100 atoms): 388 to 787 s each on 16 vCPUs (AMD EPYC, Intel Xeon)."]}